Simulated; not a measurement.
{"material": "amorphous Ni₅₁N₂₈Si₂₁", "nominal_atomic_percent": {"N": 28.0, "Ni": 51.0, "Si": 21.0}, "how_its_cells_were_made": "The learned potential PET-MAD-S 1.6 cooled 6 melts of about 100 atoms (starting temperature 2000 to 2400 K) at 45 to 53 K/ps, with its pressure corrected to DFT's, to 45% of their starting temperature, and then to 300 K in a few ps. VASP, in r²SCAN at one k-point, without spin, then relaxed each glass's atoms and volume at 0 K. Springs keep nitrogen atoms from pairing while a cell is hot, so a real melt might lose that nitrogen as gas. So fast a quench leaves more disorder than a real glass has, and the composition may really crystallise or unmix. A quench can leave far fewer Si–N bonds than a sputtered film has.", "caution": "Some of these results are doubtful; see the notes after them.", "cell": "Number 4 of 6. One cell's values scatter about the glass's.", "atoms_in_the_cell": {"N": 28, "Ni": 51, "Si": 21}, "structure": {"method": "A learned potential's quench, relaxed in r²SCAN by VASP.", "cubic_cell_side_angstrom": 10.236, "positions_angstrom": {"N": [[1.07, 8.3, 7.98], [5.28, 7.05, 7.15], [2.58, 0.31, 8.72], [0.8, 4.27, 3.87], [2.17, 1.43, 1.24], [7.83, 8.51, 7.43], [8.28, 3.56, 9.01], [1.44, 6.18, 10.19], [4.4, 1.77, 7.38], [0.76, 8.44, 4.98], [5.24, 9.57, 7.96], [2.51, 6.65, 6.25], [6.07, 7.69, 9.9], [2.86, 5.95, 2.5], [8.65, 5.68, 6.44], [1.47, 9.19, 0.55], [4.15, 4.83, 5.91], [3.39, 7.85, 9.16], [3.11, 0.24, 3.67], [8.72, 6.44, 9.64], [9.84, 6.12, 2.36], [4.07, 8.5, 1.79], [6.65, 9.77, 1.53], [2.61, 4.99, 8.42], [8.14, 7.51, 4.1], [4.48, 7.42, 4.46], [2.97, 9.5, 6.25], [5.84, 6.87, 2.37]], "Ni": [[8.92, 5.13, 8.19], [3.71, 2.15, 0.61], [7.9, 8.06, 9.26], [5.54, 5.75, 9.71], [7.99, 9.33, 4.34], [7.31, 3.48, 2.12], [8.0, 4.89, 0.18], [4.78, 0.96, 3.3], [3.98, 3.86, 9.03], [8.28, 5.81, 3.28], [1.61, 9.31, 3.56], [6.84, 5.99, 6.82], [7.91, 0.03, 6.84], [4.19, 9.36, 4.75], [7.71, 2.16, 10.09], [0.97, 1.37, 8.4], [5.69, 3.49, 0.37], [8.42, 1.54, 5.1], [6.56, 3.91, 8.36], [8.69, 2.22, 7.7], [10.09, 9.99, 5.31], [2.23, 0.85, 5.27], [9.97, 7.69, 3.54], [5.81, 1.05, 0.88], [2.68, 2.53, 7.15], [1.48, 3.12, 1.15], [0.47, 3.73, 7.37], [6.15, 8.75, 6.36], [1.63, 3.43, 5.29], [7.22, 0.82, 2.83], [0.09, 7.05, 9.07], [9.0, 7.12, 1.11], [9.86, 4.26, 2.26], [9.91, 3.09, 9.78], [6.37, 7.39, 4.2], [6.25, 1.97, 6.7], [9.61, 0.24, 2.96], [9.59, 8.89, 7.65], [8.36, 10.01, 0.79], [8.42, 7.54, 5.9], [7.94, 3.92, 6.11], [3.92, 3.5, 4.43], [1.16, 6.77, 1.73], [9.84, 5.04, 5.15], [0.48, 0.83, 0.6], [2.6, 1.96, 3.0], [6.32, 2.75, 4.36], [3.81, 4.78, 1.11], [6.68, 0.27, 8.87], [0.21, 2.33, 3.73], [2.94, 10.05, 1.63]], "Si": [[6.25, 0.43, 4.97], [5.3, 2.01, 8.93], [5.0, 8.0, 8.59], [9.16, 2.09, 1.69], [0.1, 8.92, 1.53], [2.34, 4.36, 3.0], [3.77, 0.16, 7.51], [1.78, 8.19, 6.39], [3.14, 6.23, 9.63], [0.26, 1.8, 6.22], [5.69, 8.34, 1.26], [4.07, 7.14, 2.8], [1.28, 4.54, 9.57], [5.02, 3.01, 2.46], [9.16, 0.45, 9.03], [4.19, 6.59, 5.9], [2.09, 9.0, 9.21], [6.26, 5.39, 1.55], [5.7, 4.09, 6.19], [2.46, 4.95, 6.68], [8.44, 3.5, 4.0]]}}, "density": {"method": "The volume that VASP's r²SCAN gave after the learned potential's quench.", "known_error": "Against 31 measured amorphous metals it was 3% high on average, and its root-mean-square error in a change was 9%.", "g_per_cm3": 6.15}, "resistivity": {"method": "Calculated by the Kubo–Greenwood formula, in r²SCAN without spin, by our plane-wave PAW DFT code, at 500 eV on a shifted 3×3×3 mesh. The formula's delta function is broadened to a half-width of 0.1 eV at 1/e of its height. The conductivity is averaged over the axes. The structure is VASP's relaxed one, with no thermal motion, so the temperature enters only by the Fermi function. Spin–orbit coupling, localisation beyond the cell, and a real sample's impurities, voids and surfaces are left out.", "known_error": "It narrowly missed our bar on 93 measured amorphous metals with under 40% of Mn, Fe and Co. It was about 10% low on average, and the root-mean-square error of the logarithm was 26% (32% among films), against 53% for one constant. By a split made afterwards, the 71 that are based on transition metals give 21% against 28%, with 83% of clearly different pairs in the right order, where our bar is 85%. All ten that measure over 300 µΩ cm came out at 0.4 to 0.7 of that. Only one of the 93 held nitrogen, and none was a boride or phosphide of an early transition metal.", "cautions": ["Some of these results are doubtful; see the notes after them."], "at_300_k_microohm_cm": 305.0, "at_other_broadenings_microohm_cm": {"0.05 eV": 306.0, "0.2 eV": 273.0, "0.4 eV": 247.0}, "notes_on_the_results": {"cautions": ["In this cell, the program found no broadening at which the conductivity is level at 300 K.", "The ten checked alloys that were calculated at over 200 µΩ cm came out at 0.5 to 1.4 of their measured values, and mostly too low."]}}, "density_of_states": {"method": "Our sums over the same levels, in r²SCAN without spin, by our plane-wave PAW DFT code, each broadened by exp(−x²/s²) with s = 0.15 eV, and counting both spins.", "known_error": "It wasn't checked against measurements. A measured Sommerfeld coefficient is larger than the bare one, by the electrons' coupling to vibrations and spins.", "at_the_fermi_level_per_ev_and_atom": 0.5}, "notes_on_the_results": {"caution": ["Some or all of this alloy's cells have partly unmixed, into domains about as wide as a cell. So the values can depend on the cell's size, and needn't be a uniform glass's."]}, "run_times": ["r²SCAN ground state and Kubo–Greenwood sums in our DFT code (100 atoms): 145 s on 16 vCPUs (AMD EPYC)."]}